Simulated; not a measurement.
{"layers_of": "NH3", "formula": "H3N", "series": "Only the coverage changes.", "face": "Mo(110)", "about": "Part of a network of reactions for the thermal atomic layer deposition of Mo on itself. The slab was cut from the crystal at rev-vdW-DF2's lattice (a = 3.149 Å), and is 6.7 Å thick, with its lowest 50% of atoms held. In rev-vdW-DF2's tests of this slab with Cl, CO and an adatom, a finer k-mesh than the energies' moved an energy of adsorption by up to 0.03 eV (1.5%), a wider cell (where the site was the same) by 0.02 eV (0.8%), and more held layers by 0.02 eV (0.9%), where the percentages are of those energies' mean size. ", "method": "Plane-wave PAW DFT in our DFT code. rev-vdW-DF2 made the structures and vibrations, from starts that learned potentials proposed, and r²SCAN+rVV10, optB88-vdW and RPBE are single points on those structures. optB88-vdW is close kin to rev-vdW-DF2, so their agreement shows little. RPBE has no dispersion, so it binds large fragments too weakly, to the slab and to each other. A star marks what is adsorbed. Energies are electronic, with no zero-point energy unless they say so. PET-MAD ran with D3 dispersion. The slab is Mo64, with its lowest 32 atoms held, in a cell of 1.12 nm² by 22.5 Å, with a dipole correction. Its k-mesh is 2×2 shifted for structures and 3×3 for energies, which are extrapolated from a Gaussian smearing of 0.2 eV. Each energy had a search for lower electronic states. rev-vdW-DF2's also tested for a magnet, and the other methods have spin only where it found one. Each layer is the lowest that was found with every copy whole and touching the slab, and with no atom of the slab over about 1.8 Å from its site. It has to repeat with the cell, so an order that doesn't fit is missed. Copies may not come within bonding distance, of about 1.25 single bonds, except by metal, Si or B atoms, or as bare P. Nothing here tests a layer against breaking up, or against a compound of the film.", "known_errors": ["Against 9 binding energies of H, O and small molecules on Ru, Rh and Ir, derived from measurements, the mean absolute error was 0.33 eV (29% of the mean size) in rev-vdW-DF2, 0.49 (43%) in r²SCAN+rVV10, 0.33 (29%) in optB88-vdW and 0.29 (25%) in RPBE. In rev-vdW-DF2, all of them were too strong. RPBE's error is mostly that of NH₃ and two alkanes, which it binds too weakly or not at all. In rev-vdW-DF2, 7 differences between them of over 0.2 eV (0.61 on average) were 25% off, and 100% had the right sign. So rev-vdW-DF2 missed our pass mark (0.2 eV and 25%, with differences under 50% off and 85% right in sign). Trends between faces are barely tested. No measured case had a halogen, a precursor or a large ligand, or was on Mo or a compound.", "Against the 7 densest layers seen in vacuum on Ru and Rh, the mean absolute error was 0.10 of a layer (17% of the mean size) in rev-vdW-DF2, 0.14 (23%) in r²SCAN+rVV10, 0.10 (17%) in optB88-vdW and 0.08 (14%) in RPBE. Ours end where one more molecule binds by under 30 kT, partly at assumed temperatures, and Cl's and Br's were 56% and 31% too dense in rev-vdW-DF2, though slow sticking may limit the measured ones. Against 2 measured falls of binding with coverage on Ru, the mean absolute error was 0.18 eV (41% of the mean size) in rev-vdW-DF2, 0.15 (34%) in r²SCAN+rVV10, 0.18 (40%) in optB88-vdW and 0.07 (16%) in RPBE. So rev-vdW-DF2 met our pass mark (20% in the layers, and 0.2 eV and 50% in the falls). No measured case was of a large ligand, or on Mo or a compound.", "For 42 random fragments and faces, a search twice as long from another seed differed by 0.010 eV a copy on average over 216 counts (4% of their mean change with coverage), and 0.24 at worst, where no atom of the slab had moved by over 0.8 Å. Where one had, it was 0.037 eV a copy on average over 69 counts (11% of their mean change with coverage), and 0.23 at worst.", "In 54 random cases with no spin in the narrower cells, VASP's r²SCAN+rVV10 gave the changes in a copy's mean energy with coverage within 0.011 eV of this program's on average (2.4% of their mean size), and 0.05 eV at worst."], "search": "At each count the learned potential PET-MAD began 80 to 96 relaxations, of ordered and random arrangements and of changes to the lowest. Another learned potential also ranked the lowest, with short anneals. DFT relaxed up to 4 of each count, and a lower one may exist.", "reaction": "NH3(g) → NH3*", "how_to_read": "A further copy's energy is the mean for those added since the row before. Structures have z from the clean slab's highest atom, and leave out H. Distances between copies leave out H. Only the last listed copy vibrates, with everything else still, and it needn't be a typical one.", "clean_face_in_rev-vdW-DF2": {"sides_Å": [[10.91, 0.0], [-3.64, 10.28]], "repeats_of_its_smallest_cell": 16, "work_function_eV": 4.84, "highest_atoms_Å": "Mo 0.00 0.00 -2.14; Mo -0.91 2.57 -2.14; Mo -1.82 5.14 -2.14; Mo -2.73 7.71 -2.14; Mo 2.73 0.00 -2.14; Mo 1.82 2.57 -2.14; Mo 0.91 5.14 -2.14; Mo 0.00 7.71 -2.14; Mo 5.45 0.00 -2.14; Mo 4.54 2.57 -2.14; Mo 3.64 5.14 -2.14; Mo 2.73 7.71 -2.14; Mo 8.18 0.00 -2.14; Mo 7.27 2.57 -2.14; Mo 6.36 5.14 -2.14; Mo 5.45 7.71 -2.14; Mo 0.91 1.28 0.00; Mo 0.00 3.86 0.00; Mo -0.91 6.43 0.00; Mo -1.82 9.00 0.00; Mo 3.64 1.29 0.00; Mo 2.73 3.86 0.00; Mo 1.82 6.43 0.00; Mo 0.91 9.00 0.00; Mo 6.36 1.29 0.00; Mo 5.45 3.86 0.00; Mo 4.54 6.43 0.00; Mo 3.64 9.00 0.00; Mo 9.09 1.29 0.00; Mo 8.18 3.86 0.00; Mo 7.27 6.43 0.00; Mo 6.36 9.00 0.00"}, "layers": [{"copies": 1, "per_nm²": 0.9, "each_further_copy_eV": {"rev-vdW-DF2": -1.12, "r²SCAN+rVV10": -1.21, "optB88-vdW": -1.12, "RPBE": -0.67, "range": "0.54 eV, 52% of their mean size (0.09 eV without RPBE)", "signs": "agree"}, "in_rev-vdW-DF2": {"copies_by_their_bonds": {"N to 1 Mo": 1}, "bonds_to_the_slab_Å": {"N–Mo": "2.30"}, "mean_bader_charge_e": 0.06, "work_function_eV": 4.13, "largest_move_of_a_slab_atom_Å": 0.13, "the_last_copy's_wavenumbers_cm-1": "79 94 114 321 517 545 1147 1574 1578 3306 3423 3430", "structure_Å": "N 0.94 1.26 2.43"}}, {"copies": 4, "per_nm²": 3.6, "each_further_copy_eV": {"rev-vdW-DF2": -0.93, "r²SCAN+rVV10": -0.99, "optB88-vdW": -0.93, "RPBE": -0.46, "range": "0.53 eV, 64% of their mean size (0.06 eV without RPBE)", "signs": "agree"}, "mean_of_all_copies_eV": {"rev-vdW-DF2": -0.98, "r²SCAN+rVV10": -1.05, "optB88-vdW": -0.97, "RPBE": -0.51}, "in_rev-vdW-DF2": {"copies_by_their_bonds": {"N to 1 Mo": 4}, "bonds_to_the_slab_Å": {"N–Mo": "2.30"}, "to_the_nearest_other_copy_Å": "5.38", "mean_bader_charge_e": -0.02, "work_function_eV": 2.84, "largest_move_of_a_slab_atom_Å": 0.12, "the_last_copy's_wavenumbers_cm-1": "79 92 113 320 504 532 1077 1555 1558 3273 3405 3416", "structure_Å": "N 6.40 1.26 2.42; N -0.87 6.40 2.42; N 4.51 6.45 2.42; N 0.87 1.31 2.42"}}, {"copies": 6, "per_nm²": 5.3, "each_further_copy_eV": {"rev-vdW-DF2": -0.54, "r²SCAN+rVV10": -0.57, "optB88-vdW": -0.55, "RPBE": 0.0, "range": "0.57 eV, 137% of their mean size (0.03 eV without RPBE)", "signs": "too near zero to tell"}, "mean_of_all_copies_eV": {"rev-vdW-DF2": -0.83, "r²SCAN+rVV10": -0.89, "optB88-vdW": -0.83, "RPBE": -0.34}, "in_rev-vdW-DF2": {"copies_by_their_bonds": {"N to 1 Mo": 6}, "bonds_to_the_slab_Å": {"N–Mo": "2.32 to 2.33"}, "to_the_nearest_other_copy_Å": "3.41 to 3.42", "mean_bader_charge_e": -0.07, "work_function_eV": 2.52, "largest_move_of_a_slab_atom_Å": 0.12, "the_last_copy's_wavenumbers_cm-1": "89 109 190 298 456 463 1028 1540 1566 3256 3390 3409", "structure_Å": "N 3.78 8.92 2.42; N 9.01 1.66 2.41; N 1.76 6.16 2.42; N 3.56 1.66 2.41; N 7.21 6.16 2.42; N -1.67 8.92 2.42"}}, {"copies": 8, "per_nm²": 7.1, "each_further_copy_eV": {"rev-vdW-DF2": -0.36, "r²SCAN+rVV10": -0.38, "optB88-vdW": -0.38, "RPBE": 0.26, "range": "0.64 eV, 186% of their mean size (0.02 eV without RPBE)", "signs": "differ, but only by RPBE's"}, "mean_of_all_copies_eV": {"rev-vdW-DF2": -0.71, "r²SCAN+rVV10": -0.76, "optB88-vdW": -0.72, "RPBE": -0.19}, "in_rev-vdW-DF2": {"copies_by_their_bonds": {"N to 1 Mo": 8}, "bonds_to_the_slab_Å": {"N–Mo": "2.35"}, "to_the_nearest_other_copy_Å": "3.26", "mean_bader_charge_e": -0.1, "work_function_eV": 2.36, "largest_move_of_a_slab_atom_Å": 0.12, "the_last_copy's_wavenumbers_cm-1": "122 160 232 268 446 462 1034 1530 1561 3203 3333 3348", "structure_Å": "N 5.80 3.62 2.42; N 3.30 1.53 2.42; N 9.43 1.04 2.42; N -1.48 8.76 2.42; N 3.29 9.24 2.42; N 6.93 6.67 2.42; N 2.16 6.19 2.42; N -0.34 4.10 2.42"}}], "denser_layers": "With 10 copies DFT's relaxations left no such layer: a copy rose out of contact with the slab (1 start). So the last row is where the search ended, and a real layer may saturate before or after it.", "whether_the_methods_agree_on_further_copies": {"margin_eV": 0.05, "on_each_member's_sign": {"agree": 2, "disagree": 1, "too_close_to_tell": 1}, "on_each_pair's_order": {"agree": 6, "disagree": 0}}, "at_equilibrium": {"about": "Which of these counts, or none, has the lowest free energy under 10 Pa of NH3 as an ideal gas. Every copy is given the last one's harmonic vibrations, or the nearest row's where that copy isn't bound as most are, with modes under 50 cm⁻¹ raised to that. The entropy of their arrangement is left out, so it's rough, and it says nothing of how fast the layer forms, or of whether it reacts instead.", "°C": [200, 300, 400], "copies": {"rev-vdW-DF2": [0, 0, 0], "r²SCAN+rVV10": [1, 0, 0], "optB88-vdW": [0, 0, 0], "RPBE": [0, 0, 0]}, "the_next_lowest_in_rev-vdW-DF2": ["1, at +0.00 eV a cell", "1, at +0.22 eV a cell", "1, at +0.43 eV a cell"]}, "run_times": ["a search for a fragment's layers with the learned potential PET-MAD (112 atoms): 1,130 s on 16 vCPUs (AMD EPYC).", "anneals by molecular dynamics, and relaxations with a learned potential, and not DFT, 5 runs (68 to 104 atoms): 80 to 152 s each on one shared H100.", "relaxations with a learned potential, and not DFT, 5 runs (68 to 104 atoms): 1 to 2 s each on one shared H100.", "rev-vdW-DF2 relaxation of a slab in our DFT code, 16 runs (64 to 104 atoms): 29 to 165 s each on 16 vCPUs (AMD EPYC).", "rev-vdW-DF2 single point on a slab in our DFT code, with a search for lower electronic states, 6 runs (64 to 96 atoms): 19 to 261 s each on 16 vCPUs (AMD EPYC).", "r²SCAN+rVV10 single point on a slab in our DFT code, with a search for lower electronic states, 5 runs (64 to 96 atoms): 106 to 146 s each on 16 vCPUs (AMD EPYC).", "optB88-vdW single point on a slab in our DFT code, with a search for lower electronic states, 5 runs (64 to 96 atoms): 37 to 66 s each on 16 vCPUs (AMD EPYC).", "RPBE single point on a slab in our DFT code, with a search for lower electronic states, 5 runs (64 to 96 atoms): 32 to 47 s each on 16 vCPUs (AMD EPYC).", "rev-vdW-DF2 force constants of an adsorbate by finite differences in our DFT code, 4 runs (68 to 96 atoms): 257 to 304 s each on 16 vCPUs (AMD EPYC)."]}